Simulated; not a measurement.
{"formula": "La2Ag2O2TeSe", "space_group": "P4mm", "property": "doping limits", "method": {"name": "r²SCAN supercells of the charged native defects, at one k-point, corrected for their size, and set against HSE06's band edges", "program": "VASP 6.6.1, with our DFT code for the band edges and the permittivity, and pydefect 0.10.1 for the correction", "known_error": "Where two crystals' limits differed by 0.75 eV or more, the one with the lower value had reached the higher measured carrier density in 26 of 26 p-type pairs, mostly against three oxides, and 36 of 47 n-type ones, and in wide gaps the limits can be too hopeful by 0.7 eV or more."}, "notes": ["A limit is the Fermi level at which the first of these native defects costs nothing, and says nothing of whether a dopant dissolves or is shallow.", "The remaining notes are on the crystal's structure and ground state.", "r²SCAN puts Cu's and Ag's filled d levels too high, so such a compound's gap is typically 0.6 to 1.1 eV too narrow, and can close.", "With spin–orbit coupling a gap in r²SCAN is usually too narrow, so it needn't be nearer the real one than the gap without."], "structure": {"cell": {"a": 4.183, "c": 9.701}, "sites": [["Ag", "2c", 0.5, 0, 0], ["La", "1a", 0, 0, 0.3555], ["La", "1b", 0.5, 0.5, 0.5995], ["O", "2c", 0.5, 0, 0.4788], ["Te", "1a", 0, 0, 0.7943], ["Se", "1b", 0.5, 0.5, 0.1888]], "relaxed_in": "r²SCAN", "starting_structure": "a calculated one from the Open Quantum Materials Database"}, "values": {"host_band_gap_eV": 2.05, "p_type_limit_above_valence_band_eV": -0.44, "n_type_limit_below_conduction_band_eV": 1.17, "growth_for_these_limits": "the best for each doping"}, "ground_state": {"method": "r²SCAN", "program": "our DFT code", "energy_above_hull_meV_per_atom": 3, "magnetic_order": "none"}, "notes_on_the_results": {"notes": ["The limits are from vacancies of Ag, La, O, Te and Se; interstitial Ag, La, O, Te and Se; the antisites O on Ag, O on La, Se on Ag, Se on La, Te on Ag, Te on La, Ag on O, Ag on Se, Ag on Te, La on O, La on Se, La on Te, La on Ag and Ag on La. Net charges are in brackets, with any spin. With its electrons paired, each is taken at its usual charges, or, if it has none, at growing charges of both signs, up to one that is too great for it, and beyond 4 only as far as its ions' full charges lead. Unpaired electrons are tried where one of those states has a level for them. A listed state needn't be the defect's stable one anywhere in the gap, and at a high charge may include carriers that the host traps beside it. The supercell has 64 atoms, and its images lie 11.8 Å apart. There, at one mean-value k-point, away from Γ, VASP relaxed 192 defect structures with PBEsol, and then, with r²SCAN, each defect's best at each charge that it held. A relaxation stops, often at its first step in the second functional, once it is predicted to gain under 4 meV more in the first or 8 meV in the second, and that gain is counted. One that runs out of steps may have up to 50 meV left. The size correction (after Kumagai and Oba) uses a static permittivity of 17 to 23 by axis.", "Aligned by the mean electrostatic potential, HSE06's valence-band top lies 0.32 eV below r²SCAN's, and its conduction-band bottom 0.10 eV above r²SCAN's, whose gap is 1.62 eV with the supercell's settings. These values leave out spin–orbit coupling, which narrows the ground state's gap by 0.19 eV. The chemical potentials are bounded by the crystal's competing phases, calculated in our DFT code with r²SCAN at 0 K, and by O₂ at 1000 K and 1 bar, with free energies from CODATA and the NIST-JANAF tables. Any lower form of its own formula is ignored. These energies put the crystal 3 meV per atom above its competing phases of other formulas, which is within the functional's error, so it is taken as level with them, which narrows the chemical potentials' range or fixes them.", "p-type limit: −0.44 eV, counted from the valence-band top into the gap, and so inside the band. Only with the Fermi level there would the Te vacancy (2+) cost nothing. This is with chemical potentials, counted from the elements at 0 K, of −0.15 eV for Ag, −6.23 eV for La, −2.06 eV for O, 0.00 eV for Te and −0.44 eV for Se, in equilibrium with elemental Te, solid LaAgOSe from OQMD, solid LaAgOTe from OQMD, solid La₆TeO₁₂ (structure by analogy) and solid Ag₂Te from our own calculations.", "In that growth, with the Fermi level at the valence-band top, the formation energies, in the order in which the donors would pin it, are 0.89 eV for the Te vacancy (2+), 1.48 eV for the Se vacancy (2+), 0.79 eV for Te on La (+), 0.88 eV for interstitial Ag (+), 1.84 eV for the O vacancy (2+), 1.21 eV for Te on Ag (+), 6.99 eV for La on Se (5+), 1.42 eV for Ag on Te (+), 4.25 eV for Ag on O (3+), 4.32 eV for interstitial La (3+), 1.44 eV for the Te vacancy (+, spin 1/2), 7.23 eV for La on Te (5+), 2.99 eV for La on Ag (2+), 1.64 eV for Ag on Se (+), 6.76 eV for La on Se (4+, spin 1/2), 1.73 eV for Se on Ag (+), 1.74 eV for the Se vacancy (+, spin 1/2), 7.27 eV for La on Te (4+, spin 1/2), 2.13 eV for O on Ag (+), 6.61 eV for La on Se (3+), 7.05 eV for La on Te (3+), 9.42 eV for La on O (4+, spin 1/2), 4.78 eV for Ag on O (2+, spin 1/2), 2.69 eV for the O vacancy (+, spin 1/2), 10.44 eV for La on O (3+), 3.53 eV for Se on La (+), 7.89 eV for La on Se (2+, spin 1/2), 8.00 eV for La on Te (2+, spin 1/2), 4.36 eV for La on Ag (+, spin 1/2), 5.33 eV for Ag on O (+), 12.00 eV for La on O (2+, spin 1/2), 9.28 eV for La on Te (+, spin 1), 9.30 eV for La on Se (+, spin 1) and 13.67 eV for La on O (+). Where a defect costs more at a greater charge, by these energies it never takes that charge with the Fermi level in the gap. For interstitial La (2+), a lower form of La on O (+), La on O (5+) and a lower form of La on O (2+, spin 1/2) there is only a rough estimate from PBEsol, by which each would pin the Fermi level later. Around the Te vacancy (2+), its 4 nearest Ag (at first 2.89 Å away) move about 0.15 Å outwards, and its 4 nearest La (at first 3.51 Å away) move about 0.05 Å outwards.", "n-type limit: 1.17 eV, counted from the conduction-band bottom into the gap. With the Fermi level there, the Ag vacancy (−) costs nothing. This is with chemical potentials, counted from the elements at 0 K, of 0.00 eV for Ag, −4.68 eV for La, −3.41 eV for O, −0.36 eV for Te and −0.79 eV for Se, in equilibrium with elemental Ag, solid LaAgOSe from OQMD, solid LaAgOTe from OQMD, solid La₂Se₃ (structure by analogy) and solid La₂O₂Se from the Materials Project.", "In that growth, with the Fermi level at the conduction-band bottom, the formation energies, in the order in which the acceptors would pin it, are −1.17 eV for the Ag vacancy (−), −0.69 eV for the La vacancy (3−), 0.12 eV for O on Ag (3−), 1.14 eV for Se on La (5−), 0.47 eV for Ag on La (2−), 1.37 eV for Te on La (5−), 1.55 eV for O on La (5−), 0.77 eV for interstitial O (2−), 1.59 eV for Se on La (4−, spin 1/2), 1.60 eV for Te on La (4−, spin 1/2), 1.05 eV for interstitial Se (2−), 1.12 eV for O on Ag (2−, spin 1/2), 2.27 eV for O on La (4−, spin 1/2), 1.80 eV for Se on La (3−), 3.07 eV for Ag on Se (4−, spin 1/2), 2.34 eV for Ag on Te (3−), 2.49 eV for O on La (3−), 1.68 eV for the Se vacancy (2−), 2.55 eV for Te on La (3−), 1.74 eV for the Te vacancy (2−), 2.67 eV for Ag on Se (3−, spin 1), 2.67 eV for interstitial Te (3−, spin 1/2), 2.04 eV for Ag on Te (2−, spin 1/2), 2.15 eV for interstitial Te (2−), 2.43 eV for Ag on Se (2−, spin 3/2), 1.30 eV for O on Ag (−), 2.81 eV for Se on La (2−, spin 1/2), 1.49 eV for the Te vacancy (−, spin 1/2), 3.16 eV for Te on La (2−, spin 1/2), 1.64 eV for the Se vacancy (−, spin 1/2), 1.78 eV for Ag on Te (−), 2.16 eV for interstitial Se (−, spin 1/2), 2.46 eV for Ag on Se (−, spin 1), 2.57 eV for interstitial O (−, spin 1/2), 9.05 eV for La on Se (3−, spin 1), 3.23 eV for interstitial Te (−, spin 1/2), 3.24 eV for Te on La (−), 7.01 eV for La on Te (2−, spin 1/2), 3.92 eV for Se on La (−), 9.12 eV for La on Se (2−, spin 1/2), 5.97 eV for O on La (−), 8.39 eV for La on Te (−), 8.89 eV for La on Se (−) and 12.68 eV for La on O (−). Where a defect costs more at a greater charge, by these energies it never takes that charge with the Fermi level in the gap. For La on O (3−) and La on Te (3−) there is only a rough estimate from PBEsol, by which each would pin the Fermi level later. Around the Ag vacancy (−), its 2 nearest Se (at first 2.78 Å away) move by under 0.05 Å on average, its 2 nearest Te (at first 2.89 Å away) move about 0.05 Å inwards, and its 4 nearest Ag (at first 2.96 Å away) move about 0.15 Å inwards.", "O on Ag (3+), O on Ag (2+), O on La (+), Se on Ag (3+), Se on Ag (2+), Se on La (3+), Se on La (2+), Te on Ag (3+), Te on Ag (2+), Te on La (3+), Te on La (2+), Ag on Se (3+), Ag on Se (2+), Ag on Te (3+), Ag on Te (2+) and O on La (2−) are left out, since each doesn't hold that charge here, and takes electrons from the valence band or from distant atoms. Ag on O (−) is left out, since it doesn't hold that charge here, and gives electrons to the conduction band or to distant atoms. Whether a defect holds a charge was tested only in PBEsol or r²SCAN, so a state that is left out might be held with the Fermi level between r²SCAN's band edge and HSE06's. The p-type limit lies beyond r²SCAN's own band edge, so such a state could pin the Fermi level sooner. One of the runs for each of O on La (3−) and La on Te (3−) gave no usable energy, so a cheaper form may have been missed. A hole or an electron in a wide orbital that is made of a band's own states is taken to move with that band's edge from r²SCAN to HSE06. The formation energies above include that change, which is 0.64 eV for O on Ag (+), 0.64 eV for Se on Ag (+), 0.64 eV for Se on La (+), 0.32 eV for La on Te (4+, spin 1/2), 0.32 eV for interstitial O (−, spin 1/2) and 0.10 eV for interstitial Te (3−, spin 1/2)."]}, "run_times": {"this_property": ["Our DFT code, r²SCAN single point (8 atoms, 64 k-points): 11 s on 4 vCPUs (AMD EPYC).", "Our DFT code, HSE06 single point with band energies (8 atoms, 64 k-points, bands at 1 k-point): 46 s on 16 vCPUs (AMD EPYC).", "Our DFT code, r²SCAN single point with band energies (8 atoms, 147 k-points, bands at 4 k-points): 12 s on 4 vCPUs (AMD EPYC).", "Our DFT code, r²SCAN DFPT Γ-point phonons, permittivity and Born charges with their ground state (8 atoms, 100 k-points, further k-points of its own for the field's response): 39 s on 16 vCPUs (AMD EPYC).", "pydefect, finite-size charge corrections, 274 runs: 1 to 4 s each on 4 vCPUs, summing to 9.8 min.", "Its runs, timed or not, include those on the perfect crystal, and any on an element, but not those behind its hull of competing phases."]}}